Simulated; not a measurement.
{"formula": "Sr5As2OSe", "space_group": "Cmc2_1", "property": "relaxed structure and formation energy", "method": {"name": "r²SCAN+rVV10", "program": "dft"}, "notes": ["A learned potential took the relaxation's first steps, and DFT finished it. No distortion of lower symmetry was looked for, except any that an order of spins or orbitals brings, so the crystal may be unstable against one.", "The hull is built from a list of measured and predicted phases of these elements, in the same method. Most of those were relaxed by a learned potential and then loosely by DFT, which in a few left the potential's cell as it was.", "A label such as Sr1 counts that element's sites, in the structure's order.", "Our list of phases has no other structure of this formula, so none was compared.", "The gap in r²SCAN+rVV10 is typically 20 to 30% too narrow, by our tests."], "values": {"formation_energy_eV_per_atom": -1.909, "energy_above_hull_meV_per_atom": 86, "cohesive_energy_eV_per_atom": 4.29, "band_gap_eV": 1.32, "gap_is_direct": false, "least_direct_gap_eV": 1.39, "density_g_per_cm3": 4.44, "volume_Å3_per_atom": 28.39, "magnetic_order": "none", "dimensions_of_bonding": 3, "is_polar": true, "nearest_neighbours_Å": {"Sr–O": 2.32, "Sr–Se": 3.01, "Sr–As": 3.17}, "neighbours": {"Sr1": "1 O at 2.32 Å and 4 As (2 at 3.26 and 2 at 3.27 Å) [SrOAs₄ square pyramid]", "Sr2": "1 Se at 3.01 Å, 1 O at 3.15 Å and 4 As (2 at 3.17 and 2 at 3.33 Å) [SrSeOAs₄ octahedron, uneven bonds, angles 78 to 98°]", "Sr3": "1 O at 2.52 Å, 2 Se at 3.06 Å, 3 As (2 at 3.36 and 1 at 3.51 Å) and 1 Sr at 3.45 Å [SrOSe₂As₃ octahedron, angles 84 to 102°]", "Sr4": "2 Se at 3.11 Å and 3 As (1 at 3.17 and 2 at 3.18 Å) [SrSe₂As₃ square pyramid]", "Sr5": "2 O at 2.38 Å (141° apart), 1 Se at 3.07 Å and 2 As at 3.30 and 3.51 Å [distorted SrO₂SeAs₂ square pyramid]", "As1 and As2": "8 Sr at 3.17 to 3.51 Å", "O": "5 Sr (4 at 2.32 to 2.52 and 1 at 3.15 Å)", "Se": "6 Sr at 3.01 to 3.11 Å"}, "lowest_mixture_of_other_formulas": [{"formula": "Sr4As2O", "space_group": "I4/mmm", "share_of_atoms": 0.778, "formation_energy_eV_per_atom": -1.882, "structure_is_from": "the Materials Project"}, {"formula": "SrSe", "space_group": "Fm-3m", "share_of_atoms": 0.222, "formation_energy_eV_per_atom": -2.388, "structure_is_from": "the Materials Project"}], "energy_above_that_mixture_meV_per_atom": 86}, "structure": {"cell": {"a": 4.488, "b": 17.719, "c": 12.851}, "sites": [["Sr", "4a", 0, 0.0185, 0], ["Sr", "4a", 0, 0.1431, 0.2419], ["Sr", "4a", 0, 0.1611, 0.6039], ["Sr", "4a", 0, 0.2162, 0.9247], ["Sr", "4a", 0, 0.4839, 0.2305], ["As", "4a", 0, 0.3572, 0.568], ["As", "4a", 0, 0.3953, 0.9257], ["O", "4a", 0, 0.0269, 0.6698], ["Se", "4a", 0, 0.3125, 0.2622]], "relaxed_in": "r²SCAN+rVV10", "before_relaxation": {"source": "a calculated one from the Alexandria database", "space_group": "Cmc2_1", "cell": {"a": 4.495, "b": 18.129, "c": 13.028}, "sites": [["Sr", "4a", 0, 0.0161, 0], ["Sr", "4a", 0, 0.1458, 0.2394], ["Sr", "4a", 0, 0.1615, 0.6006], ["Sr", "4a", 0, 0.2142, 0.9223], ["Sr", "4a", 0, 0.482, 0.2309], ["As", "4a", 0, 0.3606, 0.5637], ["As", "4a", 0, 0.393, 0.9207], ["O", "4a", 0, 0.0318, 0.6665], ["Se", "4a", 0, 0.3117, 0.2587]]}}, "notes_on_the_results": {"notes": ["Through its 2 to 4 As, 0 to 2 O and 0 to 2 Se, each Sr shares faces with 0 to 3 Sr, edges with 4 to 10 Sr, and corners with 10 to 14 Sr (Sr–As/O/Se–Sr 78 to 179°).", "The formation energy is relative to fcc Sr (ferromagnetic in r²SCAN+rVV10, unlike the real metal; the moments lower that metal by about 8 meV per Sr atom), grey As, O₂ molecules and trigonal Se.", "No moments survive from a start with parallel spins.", "The band gap is indirect, from the zone-boundary point k = (0, 1, 0) to Γ. The least direct gap lies at the zone-boundary point k = (0, 1, 0). Here k is in the reciprocal axes of the conventional cell."], "on_the_method": {"known_error": "On compounds with a large volume per atom in our tests, it missed measured formation enthalpies by 0.06 eV per atom and volumes by 1.7% on average. Its competing phases and elements may have used any of our builds. Put on one zero, their energies agreed within 0.13 meV per atom in nine of ten, but about one magnetic run in fifty ended in another state."}}, "run_times": {"relaxation_and_ground_state": ["The learned potential PET-MAD, first guess at the structure, which DFT may not use (18 atoms): 15 s on 4 vCPUs (AMD EPYC).", "r²SCAN+rVV10 single point (18 atoms, 20 k-points, spin-polarised): 39 s on 4 vCPUs (AMD EPYC).", "r²SCAN+rVV10 single point (18 atoms, 96 k-points): 17 s on 16 vCPUs (AMD EPYC).", "r²SCAN+rVV10 relaxation (18 atoms, 20 k-points, 6 steps): 19 s on 16 vCPUs (Intel Xeon).", "r²SCAN+rVV10 single point with band energies (18 atoms, 24 k-points, bands at 48 k-points): 18 s on 16 vCPUs (AMD EPYC).", "r²SCAN+rVV10 single point with band energies (18 atoms, 24 k-points, bands at 8 k-points): 36 s on 4 vCPUs (AMD EPYC).", "Together these used 20 vCPU-minutes."]}}